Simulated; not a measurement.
{"step": "AlH(CH3)2* → AlH(CH3)* + CH3*", "covered_by": "Cl*, 14 in the cell, or 10.0 a nm²", "face": "Al₃Ti(110)", "about": "Part of a network of reactions for the thermal atomic layer deposition of Al3Ti on itself. The slab was cut from the crystal at rev-vdW-DF2's lattice (a = 3.833, c = 8.610 Å), and is 8.1 Å thick, with its lowest 57% of atoms held and Al outermost. In rev-vdW-DF2 it had the lowest surface energy of 23 endings of 9 low-index faces that aren't polar, each in its smallest cell, at chemical potentials midway between those of the film's equilibria with its two neighbouring solids. In rev-vdW-DF2's tests of this slab with Cl, CO and an adatom, a finer k-mesh than the energies' moved an energy of adsorption by up to 0.03 eV (1.9%), a wider cell (where the site was the same) by 0.007 eV (0.5%), and more held layers by 0.07 eV (4.5%), where the percentages are of those energies' mean size.", "method": "Plane-wave PAW DFT in our DFT code. rev-vdW-DF2 made the structures and vibrations, from starts that learned potentials proposed, and r²SCAN+rVV10, optB88-vdW and RPBE are single points on those structures. optB88-vdW is close kin to rev-vdW-DF2, so their agreement shows little. RPBE has no dispersion, so it binds large fragments too weakly, to the slab and to each other. A star marks what is adsorbed. Energies are electronic, with no zero-point energy unless they say so. PET-MAD ran with D3 dispersion. The slab is Al66Ti18, with its lowest 48 atoms held, in a cell of 1.40 nm² by 27.5 Å, with a dipole correction. Its k-mesh is 2×2 shifted for structures and 3×3 shifted for energies, which are extrapolated from a Gaussian smearing of 0.2 eV. Each energy had a search for lower electronic states. rev-vdW-DF2's also tested for a magnet, and the other methods have spin only where it found one. In a bond or a structure the slab's atoms are marked (s) and the layer's (l), and z is from the slab's highest atom under the layer alone. Atoms count as bonded within 1.22 times the sum of their covalent radii plus 0.1 Å, and hollows of different stacking aren't told apart. Wavenumbers are with the slab held still, so by the reduced mass the stretch of a bond to one of its atoms is too low, by up to about half where that atom is much the lighter. The layer is held still too, so the stretch of a heavy atom's bond to one of its light atoms can be several times too low. The layer's copies are spectators, and whatever the equation names is added to them. Every structure has that same count, which stay whole on the slab but are arranged anew, and its energy is taken against the layer alone, as its own search arranged it, which needn't be the lowest way. What is added can squeeze the spectators into the rest of a small cell, which can cost more than on a wide face at this coverage. Only a metal atom that is added, bare or in a complex, may bond to spectators, and not if one of its ligands is their like. Any other bond to one counts as another species, and so as another step. Whether such a layer would form, or last at a process's temperature, isn't tested here. Each reactant and product is at its lowest found, in a cell of its own with the whole layer. But AlH(CH3)2* was sought by landing the free molecule, so a lower form may lie behind a barrier. A path may pass through such a form, and the values still count from the given one.", "the_layer_alone_in_rev-vdW-DF2": {"copies_by_their_bonds": {"Cl to 2 Al": 10, "Cl to 2 Al and 1 Ti": 4}, "it_rebuilds_the_face": "It moves atoms of the slab by up to about 1.5 Å."}, "search": "The learned potential PET-MAD began 18 scans and 40 guesses with the bonds half made, tried tops in 112 further arrangements of the spectators, and refined the lowest. DFT tried 1 of its lowest paths, and a lower one may exist. Moves between sites, of the spectators too, are taken to be faster than the step.", "known_errors": ["Against 15 barriers of small molecules on Ru, Rh, Ir and NiAl, derived from measurements (three are those of functionals that match molecular beams, one of them RPBE), the mean absolute error was 0.41 eV (46% of the mean size) in rev-vdW-DF2, 0.50 (55%) in r²SCAN+rVV10, 0.35 (39%) in optB88-vdW and 0.16 (18%) in RPBE. On average rev-vdW-DF2 put the 7 from the gas 0.56 eV (77%) too low, the 5 splittings on the surface 0.29 eV (31%) too low and the 3 recombinations 0.28 eV (22%) too high. In rev-vdW-DF2, 29 differences between them of over 0.2 eV (0.87 on average) were 58% off, and 86% had the right sign. So rev-vdW-DF2 missed our pass mark (0.2 eV and 25%, with differences under 50% off and 85% right in sign). RPBE met it. Trends between faces are barely tested. No measured case had a halogen, a precursor or a large ligand, or was on Mo or a silicide.", "In all 26 whole reactions that were checked against tabulated enthalpies (of metal halides, carbonyls and RuO₄), all four methods put the way from the gaseous precursor to the film too far uphill, by a mean 1.6 to 1.9 eV a molecule (47% to 57% of the mean size). Their spread doesn't show this error, and how it's shared among the steps is unknown.", "That check is of clean faces. Among spectators only two values were checked, water's binding among O on Ru and CO's barrier to burning among O on Rh (with 0.44 of a layer, against the measured 0.5), and the mean absolute error was 0.18 eV (20% of the mean size) in rev-vdW-DF2, 0.33 (37%) in r²SCAN+rVV10, 0.18 (21%) in optB88-vdW and 0.27 (30%) in RPBE. These are too few for a pass.", "A lower arrangement may exist. A fragment that is no step's reactant has seldom had such a start.", "Of 161 random states and tops on covered faces, a search twice as long from another seed found one lower by over 0.1 eV for 29 (18%), by 1.12 eV at most, and only a higher one for 25. It found one for 1 of the 2 that had none.", "In 14 random cases with no spin in the narrower cells, VASP's r²SCAN+rVV10 gave the saddles' heights over their two ends within 0.008 eV of this program's on average (1.0% of their mean size), and 0.04 eV at worst."], "outcome": "On the lowest proposed path DFT couldn't converge this step's saddle, so the barrier is only an estimate, which may be too high or too low. The top is no stationary point: DFT relaxed it with its reacting coordinates held where PET-MAD's path was highest, and with springs on any other bond within the adsorbate that was about to part. Its distances from the slab were held too, as a first relaxation slid away from that point or was otherwise unsound. ", "top_above_the_reactants_eV": {"clean": {"rev-vdW-DF2": 0.0, "r²SCAN+rVV10": 0.0, "optB88-vdW": 0.0, "RPBE": 0.0}}, "top_above_the_free_molecule_eV": {"clean": {"rev-vdW-DF2": -1.48, "r²SCAN+rVV10": -1.71, "optB88-vdW": -1.43, "RPBE": -0.81}}, "top_above_the_products_eV": {"clean": {"rev-vdW-DF2": -0.04, "r²SCAN+rVV10": -0.12, "optB88-vdW": -0.02, "RPBE": 0.09}}, "reaction_energy_eV": {"covered": {"r²SCAN+rVV10": 1.14, "optB88-vdW": 1.04, "RPBE": 0.98, "signs": "agree"}, "clean": {"rev-vdW-DF2": 0.04, "r²SCAN+rVV10": 0.12, "optB88-vdW": 0.02, "RPBE": -0.09}}, "in_rev-vdW-DF2": {"apart": {"AlH(CH3)2*": "H to 1 Al; Al to a spectator's Cl", "AlH(CH3)*": "it lies clear of the slab; Al to a spectator's Cl (×2)", "CH3*": "C to 1 Al"}, "at_the_top": {"bonds_to_the_slab_Å": {"Al1–Al(s)": [2.68], "C2–Al(s)": [2.08], "H10–Al(s)": [1.75]}, "own_bonds_Å": {"Al1–C2": 2.27, "Al1–C6": 1.97, "Al1–H10": 1.69}, "bader_charge_e": 0.04, "bader_charges_e": {"Al1": 2.28, "C2": -0.82, "C6": -0.69}, "work_function_eV": {"the_layer_alone": 5.12, "with_it": 4.63}, "wavenumbers_cm-1": "93 104 157 159 167 197 231 315 339 430 616 648 676 691 703 796 1185 1254 1349 1386 1397 1409 1417 1452 2885 2941 2959 3017 3023 3030", "to_the_nearest_spectators_Å": ["Al1–Cl(l) 2.45", "Al1–Cl(l) 2.48", "Al1–Cl(l) 2.69"]}}, "notes": ["AlH(CH3)2* is bound differently on the clean face (Al to 2 Al and 1 Ti; C to 1 Al; H to 1 Al), so the two faces' values are of unlike states.", "AlH(CH3)* is bound differently on the clean face (Al to 3 Al and 1 Ti; H to 1 Al), so the two faces' values are of unlike states.", "The clean face's top is no saddle.", "Where a top lies below the reactants or the products, the barrier is only the rise to the higher of those."], "doubts": ["The barrier to getting through the layer from the gas has no estimate here, and may be what limits this step.", "Some of these results are doubtful; see the notes after them."], "notes_on_the_results": {"doubts": ["AlH(CH3)2*, with the layer, moves an atom of the slab by about 2.03 Å, so it doesn't simply lie on the face as that was cut.", "In rev-vdW-DF2 1 of 5 starts of AlH(CH3)2* didn't stay as they were. The lowest of those moved an atom of the surface by 2.1 Å, 0.00 eV above the given state.", "In rev-vdW-DF2 2 of 6 starts of AlH(CH3)2* on the clean face didn't stay as they were. The lowest of those became AlH(CH3)* + CH3*, 0.03 eV below the given state, which may be short-lived.", "AlH(CH3)*, with the layer, moves an atom of the slab by about 1.68 Å, so it doesn't simply lie on the face as that was cut.", "In rev-vdW-DF2 3 of 5 starts of AlH(CH3)* didn't stay as they were. The lowest of those moved an atom of the surface by 2.2 Å, 0.14 eV below the given state, which may be short-lived.", "In rev-vdW-DF2 1 of 5 starts of CH3* didn't stay as they were. The lowest of those moved an atom of the surface by 2.1 Å, 0.05 eV below the given state, which may be short-lived.", "The top, with the layer, moves an atom of the slab by about 2.11 Å, so it doesn't simply lie on the face as that was cut."]}, "run_times": ["a search for a fragment's layers with the learned potential PET-MAD (108 atoms): 3,457 s on 16 vCPUs (AMD EPYC).", "anneals by molecular dynamics, and relaxations with a learned potential, and not DFT (98 atoms): 117 s on one shared H100.", "relaxations with a learned potential, and not DFT (98 atoms): 2 s on one shared H100.", "rev-vdW-DF2 relaxation of a slab in our DFT code, 3 runs (98 atoms): 88 to 165 s each on 16 vCPUs (AMD EPYC, Intel Xeon).", "rev-vdW-DF2 single point on a slab in our DFT code, with a search for lower electronic states, 4 runs (98 to 108 atoms): 44 to 347 s each on 16 vCPUs (AMD EPYC, Intel Xeon).", "a search for a fragment's poses with the learned potential PET-MAD (94 atoms): 1,845 s on 16 vCPUs (Intel Xeon).", "a search for a step's saddles with the learned potential PET-MAD, 2 runs (94 to 108 atoms): 963 to 1,824 s each on 16 vCPUs (AMD EPYC).", "a search for a fragment's poses among spectators with the learned potential PET-MAD (108 atoms): 1,612 s on 16 vCPUs (Intel Xeon).", "rev-vdW-DF2 search for a saddle and its ends in our DFT code, with the learned potential PET-MAD choosing the steps (108 atoms): 2,711 s on 16 vCPUs (AMD EPYC).", "r²SCAN+rVV10 single point on a slab in our DFT code, with a search for lower electronic states, 2 runs (98 to 108 atoms): 136 to 139 s each on 16 vCPUs (AMD EPYC).", "optB88-vdW single point on a slab in our DFT code, with a search for lower electronic states, 2 runs (98 to 108 atoms): 57 to 65 s each on 16 vCPUs (AMD EPYC, Intel Xeon).", "RPBE single point on a slab in our DFT code, with a search for lower electronic states, 2 runs (98 to 108 atoms): 47 to 48 s each on 16 vCPUs (AMD EPYC, Intel Xeon).", "rev-vdW-DF2 relaxation of a held top in our DFT code, with the learned potential PET-MAD choosing the steps (108 atoms): 391 s on 16 vCPUs (Intel Xeon).", "rev-vdW-DF2 force constants of an adsorbate by finite differences in our DFT code, 2 runs (108 atoms): 355 to 384 s each on 16 vCPUs (AMD EPYC)."]}